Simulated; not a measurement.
{"formula": "Ba6Au3Bi", "space_group": "P2_1/m", "property": "orbital make-up of the electronic states", "method": {"name": "r²SCAN, with Löwdin's projections of the states", "program": "our DFT code", "known_error": "In our tests on 61 crystals, our DFT code and VASP agreed within 0.05 eV on a centre and 1 point on a share nine times in ten, but another choice of orbitals often changes a share by 10 to 60% of itself, and typically moves a centre by 0.1 eV, or by 0.3 for an early metal's d and 0.7 for a metal's p."}, "notes": ["Our DFT code projects the states on free atoms' orbitals, made orthogonal by Löwdin's method, and our own script averages over energy, so counts and shares are approximate.", "A shell's centre is the mean energy of the middle 80% of its filled states, over all its element's atoms, and its marks are the means around their 10% and 90% points. Its count includes its share of the bonds, so a formally empty shell has one too.", "Energies are from the Fermi level, and states are counted down to −12 eV, or −17 for Ba 5p, Bi 6s and Bi 6p. A shell may have gaps between its marks, so its centre is a mean and needn't be a level. Weight in a distant band can pull a mark far out, and the centre too.", "Densities of states are of both spins, and are converged to about 5%, except beside narrow peaks and in dips. Those at the Fermi level are averaged over about 0.1 eV, so beside a steep edge they take in its tail.", "The rest of the states lies in shells that aren't named, such as most elements' outer s, or in no orbital, as between the atoms. Most metals' empty p shells aren't projected on, so their neighbours' counts and shares take in part of that weight.", "The empty d shell of Ba is projected on for the shares, and not for the counts.", "The d shell of Ba is wide enough to take in part of the neighbours' states, so its weight at the Fermi level can be too high.", "These states are calculated without spin–orbit coupling, which would split Au 5d, Ba 5p and Bi 6p."], "values": {"filled_shells": {"Ba 5p": {"electrons_per_atom": 6.0, "centre_eV": -14.51, "lower_mark_eV": -14.8, "upper_mark_eV": -14.3}, "Au 5d": {"electrons_per_atom": 9.9, "centre_eV": -4.77, "lower_mark_eV": -4.9, "upper_mark_eV": -4.6}, "Bi 6s": {"electrons_per_atom": 1.9, "centre_eV": -10.27, "lower_mark_eV": -10.5, "upper_mark_eV": -9.9}, "Bi 6p": {"electrons_per_atom": 4.9, "centre_eV": -1.78, "lower_mark_eV": -2.3, "upper_mark_eV": -0.9}}, "states_at_the_fermi_level_per_eV_per_atom": 0.59, "mean_states_per_eV_per_atom_in_ranges_from_the_fermi_level": {"−1.5 to 0 eV": 0.45, "−0.3 to 0 eV": 0.64, "0 to 0.3 eV": 0.73, "0 to 1.5 eV": 1.21}, "shares_at_the_fermi_level_percent": {"Ba 5d": 65, "Bi 6p": 4, "Au 5d": 1, "the rest": 30}, "states_at_the_fermi_level_per_eV_per_atom_of_its_element": {"Ba 5d": 0.63, "Au 5d": 0.02, "Bi 6s": 0.019, "Bi 6p": 0.24}}, "structure": {"cell": {"a": 13.397, "b": 4.87, "c": 13.861, "beta": 107.91}, "sites": [["Ba", "2e", 0.0249, 0.25, 0.3898], ["Ba", "2e", 0.1052, 0.25, 0.9402], ["Ba", "2e", 0.3775, 0.25, 0.5404], ["Ba", "2e", 0.579, 0.25, 0.9035], ["Ba", "2e", 0.6989, 0.25, 0.2414], ["Ba", "2e", 0.7698, 0.25, 0.7304], ["Au", "2e", 0.0598, 0.25, 0.1658], ["Au", "2e", 0.3449, 0.25, 0.9231], ["Au", "2e", 0.8171, 0.25, 0.4977], ["Bi", "2e", 0.4484, 0.25, 0.306]], "relaxed_in": "r²SCAN", "starting_structure": "a calculated one from the Alexandria database"}, "ground_state": {"method": "r²SCAN", "program": "our DFT code", "energy_above_hull_meV_per_atom": 41, "magnetic_order": "none"}, "notes_on_the_results": {"notes": ["Within 1.5 eV of the Fermi level the density of states, per eV and atom and averaged over about 0.1 eV, is highest (1.71) at +1.00 eV. Within 1.5 eV of the Fermi level it is lowest (0.13) at −1.40 eV."]}, "run_times": {"this_property": ["Our DFT code, r²SCAN single point with density of states, 2 runs (20 atoms, 63 k-points, 420-point k-mesh for the density of states): 4.3 to 4.7 min each on 16 vCPUs (Intel Xeon).", "Of these, the runs added for the analysis of the shells (methods run: r²SCAN) used 68 vCPU-minutes.", "Of these, the runs added for the analysis of the Fermi level (methods run: r²SCAN) used 74 vCPU-minutes.", "A calculation may also rest on runs that weren't added for it."]}}